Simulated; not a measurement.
{"formula": "ScGaTeO6", "space_group": "P-31c", "property": "spin–orbit splittings at the band edges", "method": {"name": "r²SCAN with spin–orbit coupling", "program": "dft", "known_error": "In our tests on 11 semiconductors with no atom heavier than tellurium, r²SCAN's split-off energies were typically 5% under the measured ones (in Carrier and Wei, arXiv:cond-mat/0403409), while its gaps are usually too narrow, and its spin splittings have had only one test against measurement (Sakano et al., arXiv:1205.3005)."}, "notes": ["The bands, and so the gap, were made self-consistent with spin–orbit coupling, with no atom moved.", "The crystal has an inversion, which with time reversal keeps every level twofold, so no band's spins are split.", "Coordinates of k are in the reciprocal axes of the conventional cell.", "The remaining notes are on the crystal's structure and ground state.", "The gap in r²SCAN is typically 20 to 30% too narrow, by our tests."], "structure": {"cell": {"a": 5.038, "c": 9.15}, "sites": [["Sc", "2b", 0, 0, 0], ["Ga", "2c", "1/3", "2/3", 0.25], ["Te", "2d", "2/3", "1/3", 0.25], ["O", "12i", 0.0082, 0.3543, 0.6342]], "relaxed_in": "r²SCAN", "starting_structure": "a calculated one from the Alexandria database"}, "values": {"r²SCAN_gap_without_the_coupling_eV": 3.97, "r²SCAN_gap_with_the_coupling_eV": 3.98, "valence_top_at": "near k = (0.21, 0.16, 0.04)", "conduction_bottom_at": "M", "valence_spin_splitting_meV": 0, "valence_spin_splitting_coefficient_α_eV_Å": 0, "conduction_spin_splitting_meV": 0, "conduction_spin_splitting_coefficient_α_eV_Å": 0}, "ground_state": {"method": "r²SCAN", "program": "dft", "energy_above_hull_meV_per_atom": 23, "magnetic_order": "none"}, "notes_on_the_results": {"notes": ["Without the coupling, neither edge is a threefold level that lies clear of the other bands, so no split-off energy is given."]}, "run_times": {"this_property": ["r²SCAN+SOC single point with band energies (18 atoms, 48 k-points, with a search for the band edges over many further k-points): 13 s on 16 vCPUs (AMD EPYC)."]}}